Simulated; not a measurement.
{"formula": "PtAg3", "space_group": "C2/m", "property": "optical response and colour of a metal", "method": {"name": "r²SCAN", "program": "dft", "known_error": "In our tests on 21 metals, its reflectance near 633 nm missed the measured one by 4 percentage points in the median, but by 19 to 28 in copper, TiN and AuAl₂, and in an earlier test by 38 in VN."}, "notes": ["The spectrum is that of independent particles, without local fields or spin–orbit coupling. The free electrons' damping isn't calculated, but taken as 0.1 eV. The transitions between bands are smeared by 0.1 eV, and their lifetimes, which would smooth peaks and dips, are left out.", "A reflectance is a flat surface's at normal incidence, and the colour is that of its mirror reflection in daylight. They and ε are means over polarisations. The film is free-standing and has that mean ε, and the sunlight is AM1.5G. The sphere is far smaller than the wavelength, and a value for a range is a mean over photon energy.", "r²SCAN puts the filled d bands of Ag too high, so any transitions from them begin too low, in a true metal by some tenths of an eV.", "The lowest plasmon is taken as the first energy at which ε₁ rises through zero with an ε₂ under 2, or under 5 if that zero is sharp."], "structure": {"cell": {"a": 9.519, "b": 2.852, "c": 4.972, "beta": 99.87}, "sites": [["Pt", "2a", 0, 0, 0], ["Ag", "2d", 0, 0.5, 0.5], ["Ag", "4i", 0.2531, 0, 0.7534]], "relaxed_in": "r²SCAN", "starting_structure": "a calculated one from the Alexandria database"}, "values": {"unscreened_plasma_energy_of_free_electrons_eV": 6.68, "least_unscreened_plasma_energy_over_polarisations_eV": 6.22, "polarisation_of_plasmon_and_onset": "in the direction in which the crystal conducts best", "lowest_plasmon_eV": null, "interband_onset_eV": null, "reflectance_percent": {"450 nm": 54, "550 nm": 57, "633 nm": 61, "650 nm": 62}, "permittivity_at_633_nm": {"ε1": -7.6, "ε2": 14}, "interband_ε2": {"0.5 eV": 53, "0.75 eV": 26, "1 eV": 15, "1.25 eV": 15, "1.5 eV": 17, "2 eV": 13, "3 eV": 9.1, "5 eV": 4.5}, "plasmonic_quality_−ε1/ε2_at_633_nm": 0.55, "colour_CIELAB": {"L*": 81, "a*": 2, "b*": 4, "C*": 4}, "sunlight_absorbed_by_an_opaque_piece_percent": 32, "daylight_through_a_10_nm_film_percent": 32, "width_of_hyperbolic_range_eV": 0.0, "absorption_of_a_small_sphere_in_water_um2_per_um3": {"400 to 700 nm": 22, "700 to 1350 nm": 5.5}, "mean_interband_ε2_from_800_to_2500_nm": 22}, "ground_state": {"method": "r²SCAN", "program": "dft", "energy_above_hull_meV_per_atom": 19, "magnetic_order": "none"}, "notes_on_the_results": {"notes": ["The free electrons' plasma energy is 6.68 eV (7.1 along b, 6.7 perpendicular to the bc plane and 6.2 along c). The plasmon is given for light polarised in the direction in which the crystal conducts best. That polarisation's ε₁ first rises through zero at 7.27 eV, but with an ε₂ of 2.7 that is too damped to count as a plasmon. With such a loss a zero counts only if its width is under a fifth of its energy, and this one's width is more than that energy. That polarisation has no plasmon up to 24 eV.", "Up to 8 eV, the mean ε₂ of the transitions between bands has a local peak of 54 at 0.5 eV. For light polarised in the direction in which the crystal conducts best, the ε₂ of the transitions between bands is already over 1 at 0.3 eV, the lowest energy that is looked at, so no onset is given.", "At 633 nm, depending on the polarisation, the reflectance runs from 58 to 67%, a contrast of 9 points.", "The absorption of a small sphere of it in water has no strong, clear peak between 0.5 and 5 eV, but rises to 90 μm² per μm³ by 5 eV. The sphere's plasmon needs ε₁ near −3.5 and a small ε₂.", "From 6.21 eV to 7.26 eV, ε₁ is negative for one polarisation and positive for another. But to count as hyperbolic it has to be larger in size than ε₂ in both, and no such range is 0.05 eV wide. Within that stretch it comes nearest at 6.95 eV, where ε is −0.26 + 3.0i along b and 0.25 + 2.9i at 26° from a."]}, "run_times": {"this_property": ["r²SCAN single point with independent-particle optics (4 atoms, 972 k-points, 66 bands, k·p interpolation between the k-points): 1.7 min on 4 vCPUs (Intel Xeon)."]}}